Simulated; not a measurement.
{"formula": "Ba2TiO4", "space_group": "I4/mmm", "property": "Bader charges", "method": {"name": "r²SCAN, with Bader's analysis of the density", "program": "our DFT code", "known_error": "In our tests on over 100 crystals, our DFT code's and VASP's mean charges of an element differed by 0.01 e in the median, and by about 0.3 e at most, in perchlorates, where our DFT code's match a calculation with all the electrons."}, "notes": ["Sites are numbered by element in the order of the structure's list, and are given only where an element's atoms differ by 0.05 e or more.", "A Bader charge is not an oxidation state: in a salt it's usually smaller, and in an alloy it also counts how the atoms share the space.", "Our own script averages the atoms' charges, and gives any maximum of the density on a bond between two like atoms of a non-metal or metalloid to those atoms.", "The remaining notes are on the crystal's structure and ground state.", "The gap in r²SCAN is typically 20 to 30% too narrow, by our tests."], "values": {"mean_charges_e": {"Ba": 1.54, "Ti": 2.3, "O": -1.35}, "charges_of_unlike_sites_e": {"O1": -1.32, "O2": -1.37}, "mean_basin_volumes_Å3": {"Ba": 23.0, "Ti": 6.9, "O": 13.6}}, "structure": {"cell": {"a": 4.006, "c": 13.346}, "sites": [["Ba", "4e", 0, 0, 0.3554], ["Ti", "2a", 0, 0, 0], ["O", "4c", 0, 0.5, 0], ["O", "4e", 0, 0, 0.1478]], "relaxed_in": "r²SCAN", "starting_structure": "a calculated one from the Alexandria database"}, "ground_state": {"method": "r²SCAN", "program": "our DFT code", "energy_above_hull_meV_per_atom": 15, "magnetic_order": "none"}, "notes_on_the_results": {"notes": ["The remaining notes are on the crystal's structure and ground state.", "The crystal lies 15 meV per atom above another structure of this formula, a measured one (COD 2107242) in space group P2_1/c."]}, "run_times": {"this_property": ["Our DFT code, r²SCAN single point with Bader charges (7 atoms, 400 k-points): 5 s on 4 vCPUs (AMD EPYC)."]}}